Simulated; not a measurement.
{"material": "amorphous Mg₂Pr₂O₅ on GaN", "family": "amorphous insulators on GaN and silicon carbide", "design": {"channel": "GaN", "host": "Pr", "guest": "Mg", "share": 0.5, "nitrogen": 0}, "what": "one periodic stack of amorphous Mg₂Pr₂O₅ and GaN(0001), with two interfaces", "formula": "Ga120Mg24Pr24H18N120O69", "method": "Quenched from the melt with the learned potential PET-MAD, and partly relaxed in r²SCAN (our DFT code) with the channel's inner planes held. The barriers use this stack's line-up, HSE06 edges for the channel, and dielectric-dependent PBE0 edges for the vibrating glass. The channel is two mirrored halves, whose backs are capped with hydrogen and face each other across a gap.", "check_against_measurements": {"summary": "Barriers for holes were compared with 18 photoemission values from three groups, mostly of simple oxides on GaN. A change of insulator within one group's values was 0.63 eV off, against 1.03 eV for predicting no change, but among the metal oxides alone it was hardly better than predicting no change. Barriers for electrons failed the same check (1.6 eV off, no better than no change), and oxynitrides, the interface's own dipole and the other properties are unchecked.", "properties": {"barrier for holes": {"bar": "missed, with an error in a change of 0.63 eV, where 0.5 was allowed and predicting no change gives 1.03", "least_change_taken_as_resolved": "0.65 eV"}}, "failed": {"barrier for electrons": "an error in a change of 1.63 eV, against a bar of 0.50 and 1.60 for predicting no change"}}, "known_limit": "Against 12 measured cases on GaN and SiC, ten of this method's conduction edges were within about 0.8 eV, as often high as low. MgO's was about 3 eV too low, and that of an oxide of Al and Ti 1.5 eV too high. So a change in the barrier for electrons between insulators was no better than predicting none. Where our DFT code holds a lanthanide's 4f shell in the core, it uses pslibrary's PAW files with an added f projector. That projector was set by agreement with VASP, so a repeat in VASP isn't wholly independent.", "caveats": ["The learned potential treated Pr as La. DFT has Pr with its 4f shell in the core, so the edges leave out any 4f levels.", "By our own rule, a cell is partly crystallised if its cations' strongest Bragg peak is over half a perfect crystal's. Glassy ones have 0.15 to 0.4 of it, and some lie between.", "The hybrid's gaps of these glasses can miss those of real films by about 2 eV either way. Silica's is 9.9 eV against a measured 8.9 (Afanas'ev and Stesmans, 2000), and MgO's barriers on GaN are 2.3 eV for holes and 0.1 for electrons, against a measured 1.2 and 2.8 (Supardan and colleagues, 2019)."], "against_photoemission": "This very pair wasn't compared. In the check's MgO on GaN, the insulator's conduction edge over the channel's valence edge is 2.91 eV below one group's measured value, and the barrier for holes is 1.12 eV above one group's measured value. This design may miss by another amount.", "quench_ps": 13.8, "partly_crystallised": false, "strongest_bragg_peak_of_the_cations": 0.258, "barriers_ev": {"electrons": 1.474, "holes": 0.533}, "r2scan_gap_at_one_k_point_ev": 2.259, "largest_force_left_ev_angstrom": 0.2, "structure_from_learned_potential": {"lattice_angstrom": [[9.567, 5.524, 0.0], [-9.567, 5.524, 0.0], [0.0, 0.0, 47.476]], "sites_fractional": [["Ga", 0.0057, 0.5004, 0.5943], ["Ga", 0.166, 0.8279, 0.5917], ["Ga", 0.001, 0.9926, 0.5918], ["Ga", 0.1666, 0.3313, 0.583], ["Ga", 0.3393, 0.6693, 0.5911], ["Ga", 0.3343, 0.1654, 0.5901], ["Ga", 0.4958, 0.4956, 0.5902], ["Ga", 0.6698, 0.8352, 0.5935], ["Ga", 0.4932, 0.996, 0.5924], ["Ga", 0.668, 0.3318, 0.5836], ["Ga", 0.8276, 0.6623, 0.5905], ["Ga", 0.8345, 0.1611, 0.5925], ["N", 0.168, 0.6629, 0.578], ["N", 0.3293, 0.9967, 0.5771], ["N", 0.166, 0.1635, 0.577], ["N", 0.3322, 0.4986, 0.5761], ["N", 0.5056, 0.8376, 0.5779], ["N", 0.5009, 0.3316, 0.5763], ["N", 0.662, 0.6651, 0.5775], ["N", 0.8366, 0.9986, 0.5779], ["N", 0.6668, 0.1626, 0.5786], ["N", 0.8381, 0.4979, 0.5779], ["N", 0.9984, 0.8259, 0.5774], ["N", 0.9981, 0.3315, 0.5783], ["Ga", 0.167, 0.6664, 0.5369], ["Ga", 0.3327, 0.9986, 0.5364], ["Ga", 0.166, 0.164, 0.5354], ["Ga", 0.3349, 0.502, 0.535], ["Ga", 0.5017, 0.8342, 0.5369], ["Ga", 0.4987, 0.3333, 0.535], ["Ga", 0.6664, 0.6677, 0.5366], ["Ga", 0.8334, 0.9989, 0.5369], ["Ga", 0.6662, 0.1636, 0.5361], ["Ga", 0.8362, 0.502, 0.5359], ["Ga", 0.0004, 0.8326, 0.5365], ["Ga", 0.9976, 0.3335, 0.536], ["N", 0.0, 0.5, 0.5228], ["N", 0.1667, 0.8333, 0.5228], ["N", 0.0, 0.0, 0.5228], ["N", 0.1667, 0.3333, 0.5228], ["N", 0.3333, 0.6667, 0.5228], ["N", 0.3333, 0.1667, 0.5228], ["N", 0.5, 0.5, 0.5228], ["N", 0.6667, 0.8333, 0.5228], ["N", 0.5, 0.0, 0.5228], ["N", 0.6667, 0.3333, 0.5228], ["N", 0.8333, 0.6667, 0.5228], ["N", 0.8333, 0.1667, 0.5228], ["Ga", 0.0, 0.5, 0.4816], ["Ga", 0.1667, 0.8333, 0.4816], ["Ga", 0.0, 0.0, 0.4816], ["Ga", 0.1667, 0.3333, 0.4816], ["Ga", 0.3333, 0.6667, 0.4816], ["Ga", 0.3333, 0.1667, 0.4816], ["Ga", 0.5, 0.5, 0.4816], ["Ga", 0.6667, 0.8333, 0.4816], ["Ga", 0.5, 0.0, 0.4816], ["Ga", 0.6667, 0.3333, 0.4816], ["Ga", 0.8333, 0.6667, 0.4816], ["Ga", 0.8333, 0.1667, 0.4816], ["N", 0.1667, 0.6667, 0.4681], ["N", 0.3333, 1.0, 0.4681], ["N", 0.1667, 0.1667, 0.4681], ["N", 0.3333, 0.5, 0.4681], ["N", 0.5, 0.8333, 0.4681], ["N", 0.5, 0.3333, 0.4681], ["N", 0.6667, 0.6667, 0.4681], ["N", 0.8333, 1.0, 0.4681], ["N", 0.6667, 0.1667, 0.4681], ["N", 0.8333, 0.5, 0.4681], ["N", 0.0, 0.8333, 0.4681], ["N", 1.0, 0.3333, 0.4681], ["Ga", 0.1667, 0.6667, 0.4269], ["Ga", 0.3333, 1.0, 0.4269], ["Ga", 0.1667, 0.1667, 0.4269], ["Ga", 0.3333, 0.5, 0.4269], ["Ga", 0.5, 0.8333, 0.4269], ["Ga", 0.5, 0.3333, 0.4269], ["Ga", 0.6667, 0.6667, 0.4269], ["Ga", 0.8333, 1.0, 0.4269], ["Ga", 0.6667, 0.1667, 0.4269], ["Ga", 0.8333, 0.5, 0.4269], ["Ga", 0.0, 0.8333, 0.4269], ["Ga", 1.0, 0.3333, 0.4269], ["N", 0.0, 0.5, 0.4134], ["N", 0.1667, 0.8333, 0.4134], ["N", 0.0, 0.0, 0.4134], ["N", 0.1667, 0.3333, 0.4134], ["N", 0.3333, 0.6667, 0.4134], ["N", 0.3333, 0.1667, 0.4134], ["N", 0.5, 0.5, 0.4134], ["N", 0.6667, 0.8333, 0.4134], ["N", 0.5, 0.0, 0.4134], ["N", 0.6667, 0.3333, 0.4134], ["N", 0.8333, 0.6667, 0.4134], ["N", 0.8333, 0.1667, 0.4134], ["Ga", 0.0, 0.5, 0.3722], ["Ga", 0.1667, 0.8333, 0.3722], ["Ga", 0.0, 0.0, 0.3722], ["Ga", 0.1667, 0.3333, 0.3722], ["Ga", 0.3333, 0.6667, 0.3722], ["Ga", 0.3333, 0.1667, 0.3722], ["Ga", 0.5, 0.5, 0.3722], ["Ga", 0.6667, 0.8333, 0.3722], ["Ga", 0.5, 0.0, 0.3722], ["Ga", 0.6667, 0.3333, 0.3722], ["Ga", 0.8333, 0.6667, 0.3722], ["Ga", 0.8333, 0.1667, 0.3722], ["N", 0.1667, 0.6667, 0.3587], ["N", 0.3333, 1.0, 0.3587], ["N", 0.1667, 0.1667, 0.3587], ["N", 0.3333, 0.5, 0.3587], ["N", 0.5, 0.8333, 0.3587], ["N", 0.5, 0.3333, 0.3587], ["N", 0.6667, 0.6667, 0.3587], ["N", 0.8333, 1.0, 0.3587], ["N", 0.6667, 0.1667, 0.3587], ["N", 0.8333, 0.5, 0.3587], ["N", 0.0, 0.8333, 0.3587], ["N", 1.0, 0.3333, 0.3587], ["H", 0.3333, 1.0, 0.3372], ["H", 0.1667, 0.1667, 0.3372], ["H", 0.3333, 0.5, 0.3372], ["H", 0.5, 0.8333, 0.3372], ["H", 0.6667, 0.6667, 0.3372], ["H", 0.6667, 0.1667, 0.3372], ["H", 0.8333, 0.5, 0.3372], ["H", 0.0, 0.8333, 0.3372], ["H", 1.0, 0.3333, 0.3372], ["Ga", 0.0038, 0.4987, 0.9999], ["Ga", 0.1729, 0.8395, 0.9973], ["Ga", 0.0013, 0.9993, 0.0077], ["Ga", 0.1705, 0.3351, 0.9996], ["Ga", 0.3326, 0.6642, 0.0103], ["Ga", 0.3401, 0.1704, 0.9965], ["Ga", 0.5058, 0.5063, 0.9995], ["Ga", 0.6711, 0.8363, 0.0012], ["Ga", 0.5003, 0.9991, 0.001], ["Ga", 0.6711, 0.3312, 0.9985], ["Ga", 0.8332, 0.6591, 0.9989], ["Ga", 0.8401, 0.1687, 0.9981], ["N", 0.1681, 0.6716, 0.0139], ["N", 0.3339, 0.0033, 0.0131], ["N", 0.1712, 0.1668, 0.0127], ["N", 0.3366, 0.4988, 0.0151], ["N", 0.5023, 0.8319, 0.0148], ["N", 0.5038, 0.3363, 0.0121], ["N", 0.674, 0.6706, 0.0138], ["N", 0.8359, 0.002, 0.0146], ["N", 0.671, 0.164, 0.013], ["N", 0.8365, 0.4975, 0.0136], ["N", 0.0008, 0.83, 0.0127], ["N", 0.0044, 0.3339, 0.0138], ["Ga", 0.1638, 0.6673, 0.0556], ["Ga", 0.3329, 0.0008, 0.0541], ["Ga", 0.1699, 0.1686, 0.0549], ["Ga", 0.334, 0.4973, 0.0562], ["Ga", 0.5025, 0.8357, 0.0562], ["Ga", 0.5008, 0.3332, 0.0536], ["Ga", 0.6678, 0.6667, 0.0546], ["Ga", 0.8324, 0.0011, 0.0558], ["Ga", 0.668, 0.1673, 0.0541], ["Ga", 0.8329, 0.499, 0.0544], ["Ga", 0.9997, 0.8305, 0.0549], ["Ga", 0.0002, 0.3331, 0.0544], ["N", 0.0, 0.5, 0.0682], ["N", 0.1667, 0.8333, 0.0682], ["N", 0.0, 0.0, 0.0682], ["N", 0.1667, 0.3333, 0.0682], ["N", 0.3333, 0.6667, 0.0682], ["N", 0.3333, 0.1667, 0.0682], ["N", 0.5, 0.5, 0.0682], ["N", 0.6667, 0.8333, 0.0682], ["N", 0.5, 0.0, 0.0682], ["N", 0.6667, 0.3333, 0.0682], ["N", 0.8333, 0.6667, 0.0682], ["N", 0.8333, 0.1667, 0.0682], ["Ga", 0.0, 0.5, 0.1094], ["Ga", 0.1667, 0.8333, 0.1094], ["Ga", 0.0, 0.0, 0.1094], ["Ga", 0.1667, 0.3333, 0.1094], ["Ga", 0.3333, 0.6667, 0.1094], ["Ga", 0.3333, 0.1667, 0.1094], ["Ga", 0.5, 0.5, 0.1094], ["Ga", 0.6667, 0.8333, 0.1094], ["Ga", 0.5, 0.0, 0.1094], ["Ga", 0.6667, 0.3333, 0.1094], ["Ga", 0.8333, 0.6667, 0.1094], ["Ga", 0.8333, 0.1667, 0.1094], ["N", 0.1667, 0.6667, 0.1229], ["N", 0.3333, 1.0, 0.1229], ["N", 0.1667, 0.1667, 0.1229], ["N", 0.3333, 0.5, 0.1229], ["N", 0.5, 0.8333, 0.1229], ["N", 0.5, 0.3333, 0.1229], ["N", 0.6667, 0.6667, 0.1229], ["N", 0.8333, 1.0, 0.1229], ["N", 0.6667, 0.1667, 0.1229], ["N", 0.8333, 0.5, 0.1229], ["N", 0.0, 0.8333, 0.1229], ["N", 1.0, 0.3333, 0.1229], ["Ga", 0.1667, 0.6667, 0.1641], ["Ga", 0.3333, 1.0, 0.1641], ["Ga", 0.1667, 0.1667, 0.1641], ["Ga", 0.3333, 0.5, 0.1641], ["Ga", 0.5, 0.8333, 0.1641], ["Ga", 0.5, 0.3333, 0.1641], ["Ga", 0.6667, 0.6667, 0.1641], ["Ga", 0.8333, 1.0, 0.1641], ["Ga", 0.6667, 0.1667, 0.1641], ["Ga", 0.8333, 0.5, 0.1641], ["Ga", 0.0, 0.8333, 0.1641], ["Ga", 1.0, 0.3333, 0.1641], ["N", 0.0, 0.5, 0.1776], ["N", 0.1667, 0.8333, 0.1776], ["N", 0.0, 0.0, 0.1776], ["N", 0.1667, 0.3333, 0.1776], ["N", 0.3333, 0.6667, 0.1776], ["N", 0.3333, 0.1667, 0.1776], ["N", 0.5, 0.5, 0.1776], ["N", 0.6667, 0.8333, 0.1776], ["N", 0.5, 0.0, 0.1776], ["N", 0.6667, 0.3333, 0.1776], ["N", 0.8333, 0.6667, 0.1776], ["N", 0.8333, 0.1667, 0.1776], ["Ga", 0.0, 0.5, 0.2188], ["Ga", 0.1667, 0.8333, 0.2188], ["Ga", 0.0, 0.0, 0.2188], ["Ga", 0.1667, 0.3333, 0.2188], ["Ga", 0.3333, 0.6667, 0.2188], ["Ga", 0.3333, 0.1667, 0.2188], ["Ga", 0.5, 0.5, 0.2188], ["Ga", 0.6667, 0.8333, 0.2188], ["Ga", 0.5, 0.0, 0.2188], ["Ga", 0.6667, 0.3333, 0.2188], ["Ga", 0.8333, 0.6667, 0.2188], ["Ga", 0.8333, 0.1667, 0.2188], ["N", 0.1667, 0.6667, 0.2323], ["N", 0.3333, 1.0, 0.2323], ["N", 0.1667, 0.1667, 0.2323], ["N", 0.3333, 0.5, 0.2323], ["N", 0.5, 0.8333, 0.2323], ["N", 0.5, 0.3333, 0.2323], ["N", 0.6667, 0.6667, 0.2323], ["N", 0.8333, 1.0, 0.2323], ["N", 0.6667, 0.1667, 0.2323], ["N", 0.8333, 0.5, 0.2323], ["N", 0.0, 0.8333, 0.2323], ["N", 1.0, 0.3333, 0.2323], ["H", 0.3333, 1.0, 0.2538], ["H", 0.1667, 0.1667, 0.2538], ["H", 0.3333, 0.5, 0.2538], ["H", 0.5, 0.8333, 0.2538], ["H", 0.6667, 0.6667, 0.2538], ["H", 0.6667, 0.1667, 0.2538], ["H", 0.8333, 0.5, 0.2538], ["H", 0.0, 0.8333, 0.2538], ["H", 1.0, 0.3333, 0.2538], ["O", 0.1724, 0.8187, 0.6308], ["Pr", 0.9778, 0.6998, 0.6575], ["O", 0.1169, 0.9839, 0.791], ["O", 0.6634, 0.3082, 0.8091], ["O", 0.8667, 0.6101, 0.8472], ["O", 0.0734, 0.9265, 0.8762], ["Pr", 0.2075, 0.3895, 0.8144], ["O", 0.6663, 0.8778, 0.6914], ["O", 0.016, 0.497, 0.6332], ["O", 0.8525, 0.2302, 0.6861], ["O", 0.3906, 0.0987, 0.771], ["O", 0.3576, 0.099, 0.899], ["O", 0.8117, 0.8696, 0.8538], ["Mg", 0.0092, 0.6602, 0.9444], ["Pr", 0.0386, 0.559, 0.8641], ["Pr", 0.1388, 0.009, 0.928], ["O", 0.3858, 0.3223, 0.7224], ["O", 0.8433, 0.1602, 0.6312], ["Mg", 0.2042, 0.8767, 0.776], ["O", 0.0415, 0.5887, 0.6929], ["O", 0.5389, 0.8257, 0.7549], ["Pr", 0.4196, 0.6633, 0.8732], ["O", 0.7696, 0.0862, 0.8045], ["O", 0.6726, 0.8559, 0.9628], ["Mg", 0.0858, 0.9718, 0.7106], ["Pr", 0.5737, 0.0336, 0.7763], ["Mg", 0.9745, 0.3257, 0.6536], ["Pr", 0.5242, 0.1289, 0.931], ["Pr", 0.6227, 0.0415, 0.665], ["O", 0.2853, 0.5514, 0.9155], ["O", 0.7983, 0.8505, 0.791], ["Mg", 0.3574, 0.6968, 0.7739], ["Mg", 0.3001, 0.1239, 0.8057], ["O", 0.6, 0.3989, 0.9064], ["Mg", 0.8315, 0.5146, 0.81], ["O", 0.0188, 0.9788, 0.6296], ["O", 0.1847, 0.6091, 0.753], ["Pr", 0.7818, 0.3593, 0.7081], ["O", 0.3683, 0.8525, 0.7008], ["Mg", 0.6348, 0.6416, 0.643], ["O", 0.2036, 0.4819, 0.8558], ["Pr", 0.5664, 0.3475, 0.7699], ["O", 0.8796, 0.1659, 0.9611], ["Mg", 0.2583, 0.9519, 0.8719], ["O", 0.8467, 0.4757, 0.7544], ["O", 0.3701, 0.6708, 0.6281], ["Pr", 0.9934, 0.0935, 0.873], ["Mg", 0.181, 0.7177, 0.721], ["O", 0.3444, 0.1732, 0.9577], ["Pr", 0.1712, 0.3491, 0.7234], ["O", 0.4007, 0.3258, 0.8105], ["Mg", 0.7136, 0.9051, 0.8237], ["Pr", 0.3946, 0.0829, 0.7181], ["O", 0.5653, 0.2033, 0.6837], ["Mg", 0.0164, 0.4819, 0.7744], ["O", 0.1487, 0.2151, 0.9103], ["O", 0.3581, 0.0516, 0.8378], ["O", 0.551, 0.882, 0.8453], ["O", 0.0261, 0.5115, 0.9621], ["Mg", 0.6504, 0.0222, 0.8777], ["Pr", 0.8951, 0.0047, 0.6611], ["O", 0.5845, 0.6791, 0.9116], ["O", 0.0761, 0.3293, 0.7698], ["Pr", 0.9812, 0.8423, 0.8277], ["Mg", 0.4948, 0.7881, 0.7148], ["O", 0.1375, 0.8592, 0.736], ["Mg", 0.2991, 0.0032, 0.646], ["O", 0.6767, 0.3127, 0.9605], ["O", 0.2044, 0.3547, 0.9624], ["O", 0.1593, 0.3546, 0.6693], ["O", 0.4732, 0.0066, 0.6304], ["Mg", 0.7536, 0.4612, 0.9335], ["O", 0.666, 0.6464, 0.7372], ["Pr", 0.3891, 0.3969, 0.9274], ["O", 0.2414, 0.7699, 0.8614], ["Mg", 0.8067, 0.0038, 0.9358], ["O", 0.8238, 0.6332, 0.9597], ["O", 0.9621, 0.431, 0.8169], ["O", 0.616, 0.5631, 0.6807], ["O", 0.6299, 0.1972, 0.7405], ["Pr", 0.374, 0.3194, 0.6632], ["Mg", 0.5366, 0.5266, 0.8172], ["Pr", 0.756, 0.6697, 0.8838], ["O", 0.9256, 0.5629, 0.9089], ["O", 0.8892, 0.8847, 0.9265], ["Mg", 0.7885, 0.2482, 0.8252], ["O", 0.1514, 0.8369, 0.959], ["Mg", 0.7105, 0.7169, 0.9459], ["O", 0.9192, 0.8336, 0.6907], ["Pr", 0.8912, 0.7011, 0.7554], ["Pr", 0.0454, 0.3514, 0.9319], ["O", 0.3515, 0.8487, 0.7932], ["Pr", 0.9705, 0.0817, 0.7776], ["Pr", 0.4417, 0.7556, 0.9416], ["O", 0.6935, 0.5664, 0.7923], ["O", 0.8289, 0.1068, 0.9003], ["O", 0.3377, 0.1747, 0.628], ["Mg", 0.7254, 0.7432, 0.7005], ["O", 0.4711, 0.9614, 0.9639], ["O", 0.071, 0.1581, 0.8255], ["Pr", 0.2537, 0.6114, 0.6654], ["O", 0.0512, 0.1076, 0.7296], ["O", 0.5099, 0.9122, 0.907], ["Mg", 0.3816, 0.8841, 0.8326], ["O", 0.0095, 0.6959, 0.7933], ["Pr", 0.5319, 0.2755, 0.8581], ["Mg", 0.5047, 0.5173, 0.7146], ["O", 0.5189, 0.5548, 0.9626], ["O", 0.3718, 0.5812, 0.7071], ["O", 0.7968, 0.6305, 0.6282], ["O", 0.2392, 0.0543, 0.6822], ["O", 0.6866, 0.2028, 0.862], ["O", 0.6972, 0.8404, 0.6321], ["Mg", 0.6203, 0.7125, 0.772], ["O", 0.5443, 0.5453, 0.8572], ["O", 0.4757, 0.4762, 0.628], ["O", 0.4398, 0.6018, 0.795]]}, "structure_after_r2scan": {"lattice_angstrom": [[9.567, 5.524, 0.0], [-9.567, 5.524, 0.0], [0.0, 0.0, 47.476]], "sites_fractional": [["Ga", 0.0052, 0.5033, 0.5938], ["Ga", 0.1689, 0.83, 0.5922], ["Ga", 0.9992, 0.9909, 0.5926], ["Ga", 0.1661, 0.3315, 0.5837], ["Ga", 0.3384, 0.6683, 0.5916], ["Ga", 0.3326, 0.1658, 0.5903], ["Ga", 0.4946, 0.4943, 0.59], ["Ga", 0.6667, 0.8333, 0.5928], ["Ga", 0.4944, 0.9988, 0.5936], ["Ga", 0.667, 0.3322, 0.5844], ["Ga", 0.8261, 0.6607, 0.5913], ["Ga", 0.8331, 0.1635, 0.5923], ["N", 0.1689, 0.665, 0.5778], ["N", 0.3309, 0.9982, 0.5773], ["N", 0.1625, 0.162, 0.577], ["N", 0.3317, 0.4981, 0.5759], ["N", 0.5038, 0.8388, 0.5781], ["N", 0.5, 0.3306, 0.5761], ["N", 0.662, 0.6643, 0.5773], ["N", 0.8356, 0.9992, 0.5783], ["N", 0.6661, 0.1636, 0.5783], ["N", 0.8365, 0.4982, 0.5777], ["N", 0.9984, 0.8251, 0.578], ["N", 0.9981, 0.3331, 0.5782], ["Ga", 0.1673, 0.667, 0.5371], ["Ga", 0.333, 0.9987, 0.5367], ["Ga", 0.1655, 0.1639, 0.5357], ["Ga", 0.3346, 0.5019, 0.5353], ["Ga", 0.5013, 0.8347, 0.5372], ["Ga", 0.4988, 0.3331, 0.5353], ["Ga", 0.6666, 0.6675, 0.5367], ["Ga", 0.8335, 0.9991, 0.5372], ["Ga", 0.6659, 0.1637, 0.5363], ["Ga", 0.8358, 0.502, 0.5361], ["Ga", 0.0004, 0.8323, 0.537], ["Ga", 0.9979, 0.3337, 0.5363], ["N", 0.0, 0.5, 0.5228], ["N", 0.1667, 0.8333, 0.5228], ["N", 0.0, 0.0, 0.5228], ["N", 0.1667, 0.3333, 0.5228], ["N", 0.3333, 0.6667, 0.5228], ["N", 0.3333, 0.1667, 0.5228], ["N", 0.5, 0.5, 0.5228], ["N", 0.6667, 0.8333, 0.5228], ["N", 0.5, 0.0, 0.5228], ["N", 0.6667, 0.3333, 0.5228], ["N", 0.8333, 0.6667, 0.5228], ["N", 0.8333, 0.1667, 0.5228], ["Ga", 0.0, 0.5, 0.4816], ["Ga", 0.1667, 0.8333, 0.4816], ["Ga", 0.0, 0.0, 0.4816], ["Ga", 0.1667, 0.3333, 0.4816], ["Ga", 0.3333, 0.6667, 0.4816], ["Ga", 0.3333, 0.1667, 0.4816], ["Ga", 0.5, 0.5, 0.4816], ["Ga", 0.6667, 0.8333, 0.4816], ["Ga", 0.5, 0.0, 0.4816], ["Ga", 0.6667, 0.3333, 0.4816], ["Ga", 0.8333, 0.6667, 0.4816], ["Ga", 0.8333, 0.1667, 0.4816], ["N", 0.1667, 0.6667, 0.4681], ["N", 0.3333, 1.0, 0.4681], ["N", 0.1667, 0.1667, 0.4681], ["N", 0.3333, 0.5, 0.4681], ["N", 0.5, 0.8333, 0.4681], ["N", 0.5, 0.3333, 0.4681], ["N", 0.6667, 0.6667, 0.4681], ["N", 0.8333, 1.0, 0.4681], ["N", 0.6667, 0.1667, 0.4681], ["N", 0.8333, 0.5, 0.4681], ["N", 0.0, 0.8333, 0.4681], ["N", 1.0, 0.3333, 0.4681], ["Ga", 0.1667, 0.6667, 0.4269], ["Ga", 0.3333, 1.0, 0.4269], ["Ga", 0.1667, 0.1667, 0.4269], ["Ga", 0.3333, 0.5, 0.4269], ["Ga", 0.5, 0.8333, 0.4269], ["Ga", 0.5, 0.3333, 0.4269], ["Ga", 0.6667, 0.6667, 0.4269], ["Ga", 0.8333, 1.0, 0.4269], ["Ga", 0.6667, 0.1667, 0.4269], ["Ga", 0.8333, 0.5, 0.4269], ["Ga", 0.0, 0.8333, 0.4269], ["Ga", 1.0, 0.3333, 0.4269], ["N", 0.0, 0.5, 0.4134], ["N", 0.1667, 0.8333, 0.4134], ["N", 0.0, 0.0, 0.4134], ["N", 0.1667, 0.3333, 0.4134], ["N", 0.3333, 0.6667, 0.4134], ["N", 0.3333, 0.1667, 0.4134], ["N", 0.5, 0.5, 0.4134], ["N", 0.6667, 0.8333, 0.4134], ["N", 0.5, 0.0, 0.4134], ["N", 0.6667, 0.3333, 0.4134], ["N", 0.8333, 0.6667, 0.4134], ["N", 0.8333, 0.1667, 0.4134], ["Ga", 0.0, 0.5, 0.3722], ["Ga", 0.1667, 0.8333, 0.3722], ["Ga", 0.0, 0.0, 0.3722], ["Ga", 0.1667, 0.3333, 0.3722], ["Ga", 0.3333, 0.6667, 0.3722], ["Ga", 0.3333, 0.1667, 0.3722], ["Ga", 0.5, 0.5, 0.3722], ["Ga", 0.6667, 0.8333, 0.3722], ["Ga", 0.5, 0.0, 0.3722], ["Ga", 0.6667, 0.3333, 0.3722], ["Ga", 0.8333, 0.6667, 0.3722], ["Ga", 0.8333, 0.1667, 0.3722], ["N", 0.1667, 0.6667, 0.3587], ["N", 0.3333, 1.0, 0.3587], ["N", 0.1667, 0.1667, 0.3587], ["N", 0.3333, 0.5, 0.3587], ["N", 0.5, 0.8333, 0.3587], ["N", 0.5, 0.3333, 0.3587], ["N", 0.6667, 0.6667, 0.3587], ["N", 0.8333, 1.0, 0.3587], ["N", 0.6667, 0.1667, 0.3587], ["N", 0.8333, 0.5, 0.3587], ["N", 0.0, 0.8333, 0.3587], ["N", 1.0, 0.3333, 0.3587], ["H", 0.3333, 1.0, 0.3372], ["H", 0.1667, 0.1667, 0.3372], ["H", 0.3333, 0.5, 0.3372], ["H", 0.5, 0.8333, 0.3372], ["H", 0.6667, 0.6667, 0.3372], ["H", 0.6667, 0.1667, 0.3372], ["H", 0.8333, 0.5, 0.3372], ["H", 0.0, 0.8333, 0.3372], ["H", 1.0, 0.3333, 0.3372], ["Ga", 0.0013, 0.5017, 0.9981], ["Ga", 0.1694, 0.8437, 0.997], ["Ga", 0.999, 0.0001, 0.0078], ["Ga", 0.1678, 0.3365, 0.9988], ["Ga", 0.3309, 0.666, 0.0093], ["Ga", 0.3377, 0.174, 0.997], ["Ga", 0.503, 0.5105, 0.9992], ["Ga", 0.6696, 0.8393, 0.0013], ["Ga", 0.4948, 0.9987, 0.0006], ["Ga", 0.6692, 0.3338, 0.9973], ["Ga", 0.8294, 0.6607, 0.9989], ["Ga", 0.8383, 0.1703, 0.9972], ["N", 0.1663, 0.674, 0.0129], ["N", 0.3307, 0.0061, 0.0135], ["N", 0.1683, 0.1689, 0.013], ["N", 0.3329, 0.4998, 0.015], ["N", 0.5002, 0.8338, 0.0149], ["N", 0.5034, 0.3407, 0.0119], ["N", 0.6714, 0.6728, 0.014], ["N", 0.8349, 0.0054, 0.0146], ["N", 0.6677, 0.165, 0.0122], ["N", 0.8345, 0.4989, 0.0131], ["N", 0.9966, 0.8304, 0.0135], ["N", 0.0022, 0.3372, 0.013], ["Ga", 0.1634, 0.6674, 0.0548], ["Ga", 0.3323, 0.001, 0.054], ["Ga", 0.1696, 0.169, 0.0547], ["Ga", 0.3336, 0.4976, 0.0557], ["Ga", 0.5019, 0.8355, 0.0559], ["Ga", 0.5011, 0.3341, 0.0533], ["Ga", 0.6677, 0.667, 0.0545], ["Ga", 0.8322, 0.0016, 0.0555], ["Ga", 0.6676, 0.1674, 0.0535], ["Ga", 0.8328, 0.499, 0.0539], ["Ga", 0.9991, 0.8305, 0.0548], ["Ga", 0.9999, 0.3338, 0.0537], ["N", 0.0, 0.5, 0.0682], ["N", 0.1667, 0.8333, 0.0682], ["N", 0.0, 0.0, 0.0682], ["N", 0.1667, 0.3333, 0.0682], ["N", 0.3333, 0.6667, 0.0682], ["N", 0.3333, 0.1667, 0.0682], ["N", 0.5, 0.5, 0.0682], ["N", 0.6667, 0.8333, 0.0682], ["N", 0.5, 0.0, 0.0682], ["N", 0.6667, 0.3333, 0.0682], ["N", 0.8333, 0.6667, 0.0682], ["N", 0.8333, 0.1667, 0.0682], ["Ga", 0.0, 0.5, 0.1094], ["Ga", 0.1667, 0.8333, 0.1094], ["Ga", 0.0, 0.0, 0.1094], ["Ga", 0.1667, 0.3333, 0.1094], ["Ga", 0.3333, 0.6667, 0.1094], ["Ga", 0.3333, 0.1667, 0.1094], ["Ga", 0.5, 0.5, 0.1094], ["Ga", 0.6667, 0.8333, 0.1094], ["Ga", 0.5, 0.0, 0.1094], ["Ga", 0.6667, 0.3333, 0.1094], ["Ga", 0.8333, 0.6667, 0.1094], ["Ga", 0.8333, 0.1667, 0.1094], ["N", 0.1667, 0.6667, 0.1229], ["N", 0.3333, 1.0, 0.1229], ["N", 0.1667, 0.1667, 0.1229], ["N", 0.3333, 0.5, 0.1229], ["N", 0.5, 0.8333, 0.1229], ["N", 0.5, 0.3333, 0.1229], ["N", 0.6667, 0.6667, 0.1229], ["N", 0.8333, 1.0, 0.1229], ["N", 0.6667, 0.1667, 0.1229], ["N", 0.8333, 0.5, 0.1229], ["N", 0.0, 0.8333, 0.1229], ["N", 1.0, 0.3333, 0.1229], ["Ga", 0.1667, 0.6667, 0.1641], ["Ga", 0.3333, 1.0, 0.1641], ["Ga", 0.1667, 0.1667, 0.1641], ["Ga", 0.3333, 0.5, 0.1641], ["Ga", 0.5, 0.8333, 0.1641], ["Ga", 0.5, 0.3333, 0.1641], ["Ga", 0.6667, 0.6667, 0.1641], ["Ga", 0.8333, 1.0, 0.1641], ["Ga", 0.6667, 0.1667, 0.1641], ["Ga", 0.8333, 0.5, 0.1641], ["Ga", 0.0, 0.8333, 0.1641], ["Ga", 1.0, 0.3333, 0.1641], ["N", 0.0, 0.5, 0.1776], ["N", 0.1667, 0.8333, 0.1776], ["N", 0.0, 0.0, 0.1776], ["N", 0.1667, 0.3333, 0.1776], ["N", 0.3333, 0.6667, 0.1776], ["N", 0.3333, 0.1667, 0.1776], ["N", 0.5, 0.5, 0.1776], ["N", 0.6667, 0.8333, 0.1776], ["N", 0.5, 0.0, 0.1776], ["N", 0.6667, 0.3333, 0.1776], ["N", 0.8333, 0.6667, 0.1776], ["N", 0.8333, 0.1667, 0.1776], ["Ga", 0.0, 0.5, 0.2188], ["Ga", 0.1667, 0.8333, 0.2188], ["Ga", 0.0, 0.0, 0.2188], ["Ga", 0.1667, 0.3333, 0.2188], ["Ga", 0.3333, 0.6667, 0.2188], ["Ga", 0.3333, 0.1667, 0.2188], ["Ga", 0.5, 0.5, 0.2188], ["Ga", 0.6667, 0.8333, 0.2188], ["Ga", 0.5, 0.0, 0.2188], ["Ga", 0.6667, 0.3333, 0.2188], ["Ga", 0.8333, 0.6667, 0.2188], ["Ga", 0.8333, 0.1667, 0.2188], ["N", 0.1667, 0.6667, 0.2323], ["N", 0.3333, 1.0, 0.2323], ["N", 0.1667, 0.1667, 0.2323], ["N", 0.3333, 0.5, 0.2323], ["N", 0.5, 0.8333, 0.2323], ["N", 0.5, 0.3333, 0.2323], ["N", 0.6667, 0.6667, 0.2323], ["N", 0.8333, 1.0, 0.2323], ["N", 0.6667, 0.1667, 0.2323], ["N", 0.8333, 0.5, 0.2323], ["N", 0.0, 0.8333, 0.2323], ["N", 1.0, 0.3333, 0.2323], ["H", 0.3333, 1.0, 0.2538], ["H", 0.1667, 0.1667, 0.2538], ["H", 0.3333, 0.5, 0.2538], ["H", 0.5, 0.8333, 0.2538], ["H", 0.6667, 0.6667, 0.2538], ["H", 0.6667, 0.1667, 0.2538], ["H", 0.8333, 0.5, 0.2538], ["H", 0.0, 0.8333, 0.2538], ["H", 1.0, 0.3333, 0.2538], ["O", 0.1825, 0.829, 0.6312], ["Pr", 0.9818, 0.7494, 0.6566], ["O", 0.1071, 0.0107, 0.7911], ["O", 0.6602, 0.3449, 0.807], ["O", 0.856, 0.64, 0.8459], ["O", 0.0441, 0.9455, 0.8707], ["Pr", 0.1983, 0.436, 0.81], ["O", 0.65, 0.9018, 0.6906], ["O", 0.0142, 0.5073, 0.6322], ["O", 0.8162, 0.2679, 0.6843], ["O", 0.3881, 0.148, 0.7705], ["O", 0.3063, 0.0435, 0.9055], ["O", 0.8016, 0.926, 0.8535], ["Mg", 0.9959, 0.6699, 0.9435], ["Pr", 0.0317, 0.5924, 0.862], ["Pr", 0.1284, 0.0306, 0.9306], ["O", 0.3611, 0.346, 0.7207], ["O", 0.8375, 0.1683, 0.631], ["Mg", 0.1787, 0.8826, 0.7766], ["O", 0.047, 0.641, 0.6907], ["O", 0.5303, 0.8662, 0.7549], ["Pr", 0.4187, 0.6761, 0.8709], ["O", 0.7565, 0.1207, 0.801], ["O", 0.6746, 0.8668, 0.9635], ["Mg", 0.0626, 0.995, 0.7093], ["Pr", 0.5653, 0.0794, 0.7737], ["Mg", 0.9522, 0.3371, 0.6538], ["Pr", 0.5025, 0.1288, 0.9318], ["Pr", 0.5971, 0.0728, 0.672], ["O", 0.2914, 0.5733, 0.9145], ["O", 0.7883, 0.8892, 0.7903], ["Mg", 0.356, 0.7501, 0.7763], ["Mg", 0.2912, 0.1587, 0.8052], ["O", 0.5649, 0.365, 0.9067], ["Mg", 0.8215, 0.5485, 0.809], ["O", 0.9999, 0.963, 0.6304], ["O", 0.1832, 0.6792, 0.7559], ["Pr", 0.7454, 0.4051, 0.7036], ["O", 0.3769, 0.9111, 0.7014], ["Mg", 0.628, 0.6368, 0.643], ["O", 0.1979, 0.5124, 0.8541], ["Pr", 0.5566, 0.3889, 0.7686], ["O", 0.8768, 0.1706, 0.9601], ["Mg", 0.2295, 0.9734, 0.8698], ["O", 0.8305, 0.5143, 0.7485], ["O", 0.3658, 0.6634, 0.6282], ["Pr", 0.0144, 0.1412, 0.8691], ["Mg", 0.1785, 0.7628, 0.72], ["O", 0.3377, 0.1811, 0.9585], ["Pr", 0.1502, 0.3637, 0.721], ["O", 0.3864, 0.3675, 0.805], ["Mg", 0.6959, 0.9446, 0.8227], ["Pr", 0.3652, 0.1168, 0.7206], ["O", 0.5225, 0.2394, 0.681], ["Mg", 0.0062, 0.5285, 0.7716], ["O", 0.1654, 0.2415, 0.9076], ["O", 0.3586, 0.1044, 0.8406], ["O", 0.5406, 0.9118, 0.8481], ["O", 0.0183, 0.5198, 0.96], ["Mg", 0.6766, 0.0615, 0.8771], ["Pr", 0.861, 0.0043, 0.6579], ["O", 0.5844, 0.6834, 0.9115], ["O", 0.0628, 0.3718, 0.7663], ["Pr", 0.9465, 0.864, 0.8234], ["Mg", 0.4794, 0.8177, 0.7155], ["O", 0.1246, 0.8962, 0.7355], ["Mg", 0.2993, 0.0155, 0.6475], ["O", 0.6706, 0.319, 0.9594], ["O", 0.1974, 0.353, 0.9616], ["O", 0.1331, 0.3709, 0.6709], ["O", 0.4805, 0.025, 0.6311], ["Mg", 0.7358, 0.4647, 0.9309], ["O", 0.6375, 0.6724, 0.737], ["Pr", 0.3886, 0.4171, 0.9264], ["O", 0.2248, 0.8023, 0.8577], ["Mg", 0.7818, 0.0175, 0.9317], ["O", 0.811, 0.6357, 0.9599], ["O", 0.9601, 0.4706, 0.8146], ["O", 0.603, 0.5725, 0.6821], ["O", 0.6087, 0.236, 0.7359], ["Pr", 0.3701, 0.3224, 0.6638], ["Mg", 0.527, 0.5596, 0.8165], ["Pr", 0.784, 0.7394, 0.8836], ["O", 0.9066, 0.5925, 0.9067], ["O", 0.874, 0.8957, 0.924], ["Mg", 0.7908, 0.2856, 0.8223], ["O", 0.1258, 0.8486, 0.9601], ["Mg", 0.7097, 0.7288, 0.9458], ["O", 0.8956, 0.8485, 0.6914], ["Pr", 0.8737, 0.7363, 0.7528], ["Pr", 0.0399, 0.3541, 0.9307], ["O", 0.3537, 0.9053, 0.7945], ["Pr", 0.9607, 0.1196, 0.7773], ["Pr", 0.4542, 0.7694, 0.9407], ["O", 0.6869, 0.6092, 0.7916], ["O", 0.8651, 0.1641, 0.8993], ["O", 0.3205, 0.1742, 0.6275], ["Mg", 0.7015, 0.7617, 0.6999], ["O", 0.4428, 0.95, 0.9645], ["O", 0.0658, 0.2055, 0.8216], ["Pr", 0.2292, 0.621, 0.6638], ["O", 0.0277, 0.1272, 0.7292], ["O", 0.5822, 0.9658, 0.9128], ["Mg", 0.3846, 0.9314, 0.8343], ["O", 0.9883, 0.7189, 0.7906], ["Pr", 0.5487, 0.3193, 0.8564], ["Mg", 0.4776, 0.5428, 0.7139], ["O", 0.5102, 0.5711, 0.9633], ["O", 0.3509, 0.6139, 0.7066], ["O", 0.7932, 0.6271, 0.629], ["O", 0.2131, 0.0665, 0.6811], ["O", 0.6984, 0.2352, 0.8595], ["O", 0.6891, 0.8314, 0.6311], ["Mg", 0.6087, 0.7505, 0.7722], ["O", 0.542, 0.5654, 0.8565], ["O", 0.4771, 0.4724, 0.6274], ["O", 0.4346, 0.652, 0.7978]]}, "definitions": "The barrier for holes is the channel's valence edge less the insulator's, and that for electrons is the insulator's conduction edge less the channel's. By our own rule, the glass's valence edge passes over one filled level for every 20 anions, which in oxides usually puts it 0.2 to 0.7 eV under the highest, and with nitrogen can put it further. Its conduction edge passes over up to as many empty levels that are spread over fewer than ten atoms.", "run_times": ["r²SCAN and HSE06 on the channel's crystal in our DFT code (4 atoms): 11 s on 16 vCPUs (Intel Xeon).", "melt, quench and vibrations of the glass with PET-MAD, 6 runs (108 atoms): 841 to 1,004 s each on 4 vCPUs (Intel Xeon).", "r²SCAN relaxation of the glass in our DFT code, 6 runs (108 atoms): 137 to 1,464 s each on 16 vCPUs (AMD EPYC, Intel Xeon).", "levels of the glass in our DFT code, once with HSE06 and twice with dielectric-dependent PBE0, 6 runs (108 atoms): 282 to 1,010 s each on 16 vCPUs (AMD EPYC, Intel Xeon).", "melt and quench of the insulator on the channel with PET-MAD, 10 runs (285 atoms): 1,352 to 2,229 s each on 16 vCPUs (AMD EPYC).", "r²SCAN relaxation of the stack in our DFT code, 10 runs (375 atoms): 516 to 1,928 s each on 16 vCPUs (AMD EPYC, Intel Xeon)."]}